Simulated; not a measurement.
{"formula": "Cs2Sr(TeO3)2", "space_group": "R-3m", "property": "band gap", "method": {"name": "HSE06, without phonons or spin–orbit coupling, but for the values that name the coupling", "program": "dft", "known_error": "In our tests on crystals other than halides to which it gave 4 to 6 eV, HSE06 missed 14 measured band gaps by 0.4 eV on average, nearly always too narrow, and 28 edges of absorption by as much, either way."}, "notes": ["HSE06's band edges were sought on its k-mesh, at points where the ground state's bands lie at or near their edges, and where its own levels pointed to a narrower gap. So a place that symmetry doesn't fix is usually taken from those bands, and is only rough.", "The change that spin–orbit coupling makes to the gap is from HSE06 made self-consistent with it.", "Coordinates of k are in the reciprocal axes of the conventional cell."], "values": {"band_gap_eV": 4.84, "gap_type": "indirect", "valence_top_at": "zone-boundary point k = (0, 0, 1.5)", "conduction_bottom_at": "near k = (0.29, 0.29, 0)", "least_direct_gap_eV": 4.96, "least_direct_gap_at": "near k = (0.32, 0.34, 0.52)", "band_gap_with_spin_orbit_eV": 4.83, "least_direct_gap_with_spin_orbit_eV": 4.96}, "structure": {"cell": {"a": 6.303, "c": 21.24}, "sites": [["Cs", "6c", 0, 0, 0.192], ["Sr", "3a", 0, 0, 0], ["Te", "6c", 0, 0, 0.3724], ["O", "18h", 0.1545, 0.8455, 0.5903]], "relaxed_in": "r²SCAN", "starting_structure": "a calculated one, made by putting other elements into a structure from the Materials Project or the Crystallography Open Database and relaxing it with the learned potential PET-OMat"}, "ground_state": {"method": "r²SCAN", "program": "dft", "energy_above_hull_meV_per_atom": 8, "band_gap_eV": 4.03, "band_gap_with_spin_orbit_eV": 4.02, "magnetic_order": "none"}, "run_times": {"this_property": ["HSE06 single point with band energies, 2 runs (11 atoms): 13 s (16 k-points, bands at 3 k-points) and 24 s (25 k-points, bands at 5 k-points) on 16 vCPUs (Intel Xeon).", "HSE06+SOC single point with band energies (11 atoms, 16 k-points, bands at 3 k-points): 86 s on 16 vCPUs (Intel Xeon).", "Together these used 33 vCPU-minutes."]}}